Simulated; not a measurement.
{"formula": "TiCo3Ga2", "space_group": "P4/mmm", "property": "relaxed structure and formation energy", "method": {"name": "r²SCAN", "program": "dft", "known_error": "On magnetic metals in our tests, it missed measured formation enthalpies by 0.08 eV per atom and volumes by 2% on average. Its competing phases and elements may have used any of our builds. Put on one zero, their energies agreed within 0.13 meV per atom in nine of ten, but about one magnetic run in fifty ended in another state."}, "notes": ["A learned potential took the relaxation's first steps, and DFT finished it. No distortion of lower symmetry was looked for, except any that an order of spins or orbitals brings, so the crystal may be unstable against one.", "The hull is built from a list of measured and predicted phases of these elements, in the same method. Most of those were relaxed by a learned potential and then loosely by DFT, which in a few left the potential's cell as it was.", "In our tests the cohesive energies of 22 transition metals missed by 0.4 eV per atom on average, and a compound carries its elements' errors in proportion.", "The states at the Fermi level are averaged over about 0.1 eV.", "A label such as Co1 counts that element's sites, in the structure's order.", "The formation energy is relative to ω-Ti (lower in r²SCAN than its usual form), ferromagnetic fcc Co (lower in r²SCAN than its usual form) and α-Ga.", "r²SCAN puts the magnetic metals Cr, Fe and Co too low in energy beside many of their compounds, so one that has been made can seem unstable, most of all where that element is among its competing phases. In our tests, the formation energies of CoSb, Co₂P, Zr₂Co, HfCo₂, FeGe, FeSi and Cr₃Si lay about 0.1 to 0.2 eV per atom above measured ones, but those of Pt's alloys with Cr or Fe (CrPt₃, FePt, FePt₃ and Fe₃Pt) lay about as far below.", "r²SCAN can give a metal moments that are too large, or that the real one lacks, and can choose the wrong order."], "caution": "Some of these results are doubtful; see the notes after them.", "structure": {"cell": {"a": 2.963, "c": 8.352}, "sites": [["Ti", "1a", 0, 0, 0], ["Co", "1d", 0.5, 0.5, 0.5], ["Co", "2h", 0.5, 0.5, 0.1675], ["Ga", "2g", 0, 0, 0.3364]], "relaxed_in": "r²SCAN", "before_relaxation": {"source": "a calculated one from the Alexandria database", "space_group": "P4/mmm", "cell": {"a": 2.972, "c": 8.393}, "sites": [["Ti", "1a", 0, 0, 0], ["Co", "1d", 0.5, 0.5, 0.5], ["Co", "2h", 0.5, 0.5, 0.1663], ["Ga", "2g", 0, 0, 0.3354]]}}, "values": {"formation_energy_eV_per_atom": -0.304, "energy_above_hull_meV_per_atom": 98, "cohesive_energy_eV_per_atom": 4.39, "band_gap_eV": 0.0, "states_at_fermi_level_per_eV_per_atom": 0.29, "unenhanced_sommerfeld_coefficient_mJ_per_K2_per_mol_of_atoms": 0.68, "density_g_per_cm3": 8.24, "volume_Å3_per_atom": 12.22, "magnetic_order": "antiferromagnetic", "kind_of_order_is_decided_in_this_method": true, "net_moment_μB_per_formula_unit": 0.0, "dimensions_of_bonding": 3, "is_polar": false, "nearest_neighbours_Å": {"Co–Ga": 2.5, "Ti–Co": 2.52}, "neighbours": {"Ti": "8 Co at 2.52 Å, 2 Ga at 2.81 Å and 4 Ti at 2.96 Å", "Co1": "8 Ga at 2.50 Å and 2 Co at 2.78 Å", "Co2": "4 Ti at 2.52 Å, 4 Ga at 2.53 Å and 6 Co (1 at 2.78, 1 at 2.80 and 4 at 2.96 Å)", "Ga": "8 Co (4 at 2.50 and 4 at 2.53 Å), 5 Ga (1 at 2.73 and 4 at 2.96 Å) and 1 Ti at 2.81 Å"}, "lowest_mixture_of_other_formulas": [{"formula": "Co2TiGa", "space_group": "Fm-3m", "share_of_atoms": 0.667, "formation_energy_eV_per_atom": -0.509, "structure_is_from": "the Materials Project"}, {"formula": "CoGa", "space_group": "Pm-3m", "share_of_atoms": 0.333, "formation_energy_eV_per_atom": -0.189, "structure_is_from": "the Materials Project"}], "energy_above_that_mixture_meV_per_atom": 98}, "notes_on_the_results": {"notes": ["Another structure of this formula, one from Alexandria in space group P-3m1, lies 73 meV per atom below the crystal. That structure has a formation energy of −0.377 eV per atom and 12.1 Å³ per atom, and is listed with 12 atoms in its primitive cell. On its own mesh of k-points, that structure's gap is zero in r²SCAN.", "Its electrons could fill whole bands, but these overlap the next by at least 1.51 eV."]}, "run_times": {"relaxation_and_ground_state": ["The learned potential PET-OMat, first guess at the structure, which DFT may not use (6 atoms): 9 s on 4 vCPUs (AMD EPYC).", "r²SCAN single point, 15 runs: from 4 s (6 atoms, 128 k-points, spin-polarised) to 47 s (12 atoms, 288 k-points, spin-polarised, light settings) on 4 vCPUs, summing to 3.7 min.", "r²SCAN single point, 2 runs (12 atoms, 576 k-points, spin-polarised): 25 to 29 s each on 16 vCPUs (Intel Xeon).", "r²SCAN relaxation, 2 runs (6 atoms, 486 k-points, spin-polarised): 11 s (7 steps) and 12 s (6 steps) on 4 vCPUs (AMD EPYC).", "r²SCAN relaxation, 2 runs (12 atoms, spin-polarised): 23 s (270 k-points, 6 steps) and 31 s (324 k-points, 7 steps) on 16 vCPUs (Intel Xeon).", "r²SCAN single point, 4 runs (12 atoms, spin-polarised, light settings): from 15 s (243 k-points) to 94 s (216 k-points) on 4 vCPUs, summing to 2.7 min.", "r²SCAN single point with band energies (12 atoms, 576 k-points, bands at 169 k-points, spin-polarised): 59 s on 16 vCPUs (Intel Xeon).", "Together these used 72 vCPU-minutes."]}}